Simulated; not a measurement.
{"title": "Selective deposition: Ru(tmm)(CO)₃ [tricarbonyl(trimethylenemethane)ruthenium] on a layer of the inhibitor CF₃COOH [trifluoroacetic acid] on amorphous Si₃N₄ with 4.3 NH₂ and 4.3 NH per nm²", "layer": {"each_molecule_binds_by": "CF₃COOH + NH₂* → C₂O₂F₃* + NH₃", "molecules_in_the_full_cell": 4, "molecules_per_nm2": 3.4, "note": "The layer is taken as given here, whether or not it would form and last at a process's temperature."}, "notation": "A star marks what is bound to the surface, and an inhibitor's group is written as its formula in square brackets.", "series": [{"series": "Selective deposition: Ru(tmm)(CO)₃ [tricarbonyl(trimethylenemethane)ruthenium] on a layer of CF₃COOH [trifluoroacetic acid] on each surface", "what_changes": "the surface"}, {"series": "Selective deposition: each precursor on a layer of CF₃COOH [trifluoroacetic acid] on amorphous Si₃N₄ with 4.3 NH₂ and 4.3 NH per nm²", "what_changes": "the precursor"}, {"series": "Selective deposition: Ru(tmm)(CO)₃ [tricarbonyl(trimethylenemethane)ruthenium] on a layer of each inhibitor on amorphous Si₃N₄ with 4.3 NH₂ and 4.3 NH per nm²", "what_changes": "the inhibitor"}], "method": {"slab": "The slab was cut from a glass that learned NEP potentials quenched from the melt, and that r²SCAN+rVV10 relaxed to zero stress. Its lower part is held, and the cut bonds there are capped with H. The learned PET-MAD-S 1.6 annealed both the glass and the slab's top, and r²SCAN+rVV10 then chose among several forms. Learned potentials proposed the layer's packing. For this record DFT relaxed all but the 39 held atoms of the slab's 121 (Si₃₁C₈H₂₀N₄₂O₈F₁₂), in a periodic cell of 10.73 by 10.87 Å at 87° (1.16 nm²) that is 27.5 Å high. Those atoms and that height are the full layer's.", "dft": "Plane-wave PAW DFT in our DFT code, with a cutoff of 570 eV (around which the plane waves fade out), the Γ point alone, Gaussian smearing of 0.01 eV and a dipole correction. Each gas is one molecule in a box, at the same cutoff. Structures were converged on r²SCAN+rVV10's own forces, to 0.05 eV/Å, or at worst 0.1, unless a doubt says otherwise, by our optimiser, in which a learned potential only chooses the next point. Each energy is then a single point with a search for lower electronic states, magnetic ones included. The values in HSE06-D3(BJ), optB88-vdW, rev-vdW-DF2 and ωB97M-V are such single points on r²SCAN+rVV10's structures, and not those methods' own minima or saddles. VASP 6.6.1 repeated r²SCAN+rVV10's single points, with its own PAW datasets and a cutoff of 600 eV.", "search": "The structures were proposed by the potential PET-MAD (PET-MAD-S 1.6, learned from r²SCAN without spin), with D3(BJ) added. For binding, the whole precursor was dropped on the layer from up to 32 starts, and the lowest were briefly annealed with the layer. A reaction's own start counts as bound too, unless the potential's way in to it has a hump that would hinder it. A lower start behind such a hump is noted, or listed as a reaction if it binds by over 1.8 eV. Each search's energies count from the lowest, in DFT, of a few forms of the layer alone, among them any lower one that it had itself made. These reactions were searched, unless a note says otherwise: the sort that is fastest on the clean face and up to two others, at the roomiest places that the layer leaves, and the likeliest of a few sorts of attack on the inhibitor. For each, the precursor was lowered into the layer from up to 32 starts, held with its bonds half made, and annealed. The lowest structures were climbed to saddles, or scanned along those bonds. Where the top was low, the precursor was also drawn back out by stages, to look for a higher point on its way in. DFT then converged the best path's top and its products, but didn't follow the path between them. A saddle has a negative curvature in DFT along the reacting bonds, and may have soft unstable motions besides. Where none was reached, the top is a structure that springs held, without the springs' energy, which can lie above or below the true saddle. Where the way in has a top too, the values are for the one whose free energy at 500 K is estimated to be higher, and each rate takes whichever is higher by its own method and temperature. A second learned potential also annealed some of the best structures, and its structure is used where DFT found that clearly lower. A lower pose or path, or another reaction altogether, may exist.", "warnings": "The optimiser's points go through the program's interface for dynamics, which can warn of a trajectory's energy whenever the search jumps to an unrelated structure. A real change of electronic state at a given structure shows against its single point, and is then listed as a doubt.", "states": "All of these are r²SCAN+rVV10's, unless a key names another method. An atom's number is its place in the cell, and a bonded neighbour is any atom within about 1.3 times the sum of the covalent radii, which at a saddle can be a mere contact. Energies count from the surface before the step, with any arriving gas far away. A slab's gap and edges are those of the whole thin slab at its k-points, surface states and underside included, so they aren't the material's own. The dipole is the whole cell's, and is positive where its positive end is on top. The room above a site is the mean distance to the inhibitors' nearest heavy atom from points 1.5, 3 and 4.5 Å above it, each counted up to 6 Å. Positions are those of the precursor and the atoms that hold it, with the vacuum along +z.", "rates": "Rates are by transition-state theory, from each named method's energies on r²SCAN+rVV10's structures, with a value for each temperature. The spread is the range of the methods' logarithms. rev-vdW-DF2 and optB88-vdW are close kin, so their agreement shows little. Gases are ideal, with their translation, rigid rotation, symmetry number and spin. Estimated vibrations come from a rule of ours, which turns a gas's rigid motions into soft vibrations and is fitted to calculated ones, so their prefactors are only typical ones. On 919 calculated states, most of them outside that fit, it misses the free energy's thermal part by 12% on average (about 13-fold in a rate at 280 °C), and by far more with bulky ligands, so it's shifted to match a like calculated state where there is one. For a bulky precursor that is bonded or reacting on an insulator's layer, that shift instead comes from fits of ours to how tightly its structure is held, made on about 4,000 calculated states. With each face left out in turn, they miss those states' thermal part by 5% on average (about threefold in a rate at 250 °C). They're less sure in the most crowded states, and at a top that is no saddle. Every site is taken to cover 0.2 nm², to match the calculated one, to ignore its neighbours and to trap each molecule that strikes it while it's empty. Desorption follows from that by detailed balance. “At once” marks a constant over kT/h, about 10¹³ s⁻¹, where this theory fails and no spread is given. A reaction's rate is how fast an unreacted site is converted for good, if that were its only reaction. A product can fall back until its by-product leaves, or until a further step uses it up, which is assumed to take a second. Only the time that a site spends unreacted is counted, so a rate can exceed that step's. The rate includes the wait for a molecule, so it can't exceed the collisions, and methods that all reach that limit may still differ on the barrier. Tunnelling, other conformers and a weakly bound molecule's free gliding are left out, so the spread isn't the whole error. These are single steps on an ideal face, and not rates of growth."}, "known_errors": ["This method's transition states missed our check against measurements: r²SCAN+rVV10 put 18 of 19, mostly of small molecules on silicon and metals, lower against the gas than experiments do, and was off by 0.38 eV on average (76% of their mean size, or 3.7 decades in a rate at 250 °C), and rev-vdW-DF2 by 0.30 eV (59%). A second check judged r²SCAN+rVV10's mean errors by pass marks that we fixed beforehand. Its measurements are mostly of small molecules, and its desorptions mostly of weakly bound ones, near 200 K. The 55 free-energy barriers to desorption from metals were 22% off, mostly too high, which passes, but is no better than guessing one value for all (rev-vdW-DF2 was 30% off, mostly too low, and misses). Without Au and Ag r²SCAN+rVV10's error is 32%, which would miss. The 31 on bare oxides and graphite were 18% off, which passes (rev-vdW-DF2 was 29% off, and misses). The 20 prefactors of desorption were 1.5 decades off, mostly too high, which only just passes, but is no better than guessing one value for all. The 16 free-energy barriers to a first reaction on metals were 26% off, mostly too low, which misses (rev-vdW-DF2 was 26% off, mostly too low, and misses). The 14 free-energy barriers to a layer's decomposition on metals were 51% off, mostly too high, which misses, and is no better than guessing one value for all (rev-vdW-DF2 was 50% off, and misses). The worst was four times too high, in a perfect layer that left its fragments no free site, and 3 more layers gave no value. The 10 chances that a precursor reacts at a collision were 4.2 decades off, too high in 8, which misses, and is no better than guessing one value for all (rev-vdW-DF2 was 4.0 decades off, too high in 8, and misses). About half of those references are our estimates from the dose that saturates a face, whereas the calculation is for its best site. The 12 chances that H₂ or CH₄ reacts at a collision with a metal were 1.6 decades off, too high in 12, which passes (rev-vdW-DF2 was 1.0 decades off, too high in 10, and passes). The 43 full layers' densities were 27% off, which misses. On metals the outcome was right for 42 of 43 molecules that react on heating, and 18 of 27 that leave whole, which misses. Another 5 of its slowest cases hadn't ended. No rate was checked for a precursor of Mo, Ru or Hf, on a native oxide, or for any precursor on a layer.", "The layer is one packing in a small periodic cell, on an ideal slab, and a missing molecule repeats in every cell. A real layer has a range of gaps, and boundaries and dirt, and can spread aside to make room. A co-reactant can also change it, as by hydrolysing a silane's remaining ligands. So these numbers don't say whether a real film grows. No barrier in a layer has been checked against a measurement.", "Forty cases on layers were searched again, from another seed and with twice the effort. In r²SCAN+rVV10, 76 bound states moved by 0.06 eV on average (5% of the binding), and three were lower by 0.2 to 0.9 eV. 126 reactions' tops moved by 0.15 eV (13% of their mean distance from the gas's level): 12 were lower by 0.2 to 1.3 eV, and 14 higher by 0.2 to 1.0. So the fastest rate at 250 °C moved over a hundredfold on 17 of 75 faces. Both searches share their potentials and their rules for sites, and can miss the same path.", "Outside the rates, energies are electronic ones, extrapolated to no smearing, with no zero-point, thermal or entropy terms and no spin–orbit coupling. They hold for this slab and coverage, and the slab's size wasn't varied for this case.", "These are calculated steps on ideal slabs, and no forecast of whether or where a film grows, even where the methods agree. A rule that we built on such steps called 22 of 50 published cases of selective deposition rightly (44%), where always saying “no selectivity” gets 25.", "The Si₃N₄ slab isn't in its lowest form. The values here count from the slab as it was prepared, unless they say otherwise."], "doubts": ["This is one patch of 1.2 nm² of one glass, whose sites differ from each other and from other patches'. Its top has tetrahedra that share an edge, which may be unusually reactive."], "on_the_full_layer": {"the_layer_alone": {"room_above_the_roomiest_site_Å": 2.9, "gap_eV": {"r²SCAN+rVV10": 3.69, "HSE06-D3(BJ)": 4.8}, "band_edges_from_the_vacuum_eV": {"r²SCAN+rVV10": {"highest_filled": -6.63, "lowest_empty": -2.94}, "HSE06-D3(BJ)": {"highest_filled": -7.3, "lowest_empty": -2.5}}, "dipole_e_Å": -0.87}, "binding": {"value": {"quantity": "adsorption energy of the whole precursor, which is negative where it binds", "eV": {"r²SCAN+rVV10": -0.61, "HSE06-D3(BJ)": -0.44, "optB88-vdW": -0.74, "rev-vdW-DF2": -0.41, "ωB97M-V": -0.59, "r²SCAN+rVV10 in VASP": -0.62}, "agreement": "The slab's 5 methods with dispersion agree on the sign, and span 0.33 eV, or 54% of r²SCAN+rVV10's value."}, "held_by": "no bond or hydrogen bond, going by distances", "shortest_distances_Å": {"its H to an inhibitor's F": 2.33}, "height_of_its_Ru_above_the_undisturbed_layer's_highest_heavy_atom_Å": 0.2, "bader_charge_of_the_bound_molecule_e": 0.02}, "reactions": [{"sort": "loss of its CO to the gas", "equation": "Ru(tmm)(CO)₃ → Ru(tmm)(CO)₂* + CO", "outcome": "DFT converged a saddle, which in the learned potential leads from the whole precursor to the products. On the way in between the inhibitors, the potential found no hump that lay above both its own top of the reaction and a level 1.1 eV under the gas.", "values": [{"quantity": "energy of the saddle, from the layer and the gas apart", "eV": {"r²SCAN+rVV10": 1.61, "HSE06-D3(BJ)": 1.98, "optB88-vdW": 1.46, "rev-vdW-DF2": 1.98, "ωB97M-V": 1.37, "r²SCAN+rVV10 in VASP": 1.59}, "agreement": "The slab's 5 methods with dispersion agree on the sign, and span 0.61 eV, or 38% of r²SCAN+rVV10's value."}, {"quantity": "barrier, from the bound precursor to the saddle", "eV": {"r²SCAN+rVV10": 2.22, "HSE06-D3(BJ)": 2.42, "optB88-vdW": 2.2, "rev-vdW-DF2": 2.4, "ωB97M-V": 1.97, "r²SCAN+rVV10 in VASP": 2.21}, "agreement": "The slab's 5 methods with dispersion span 0.45 eV, or 20% of r²SCAN+rVV10's value."}, {"quantity": "that top less the same reaction's on the clean face, each from its own reactants apart, in its own cell and at its own best site, which needn't be the same one", "eV": {"r²SCAN+rVV10": 0.7, "HSE06-D3(BJ)": 1.14, "optB88-vdW": 0.75, "rev-vdW-DF2": 1.0, "ωB97M-V": 0.52}, "agreement": "The slab's 5 methods with dispersion agree on the sign, and span 0.62 eV, or 89% of r²SCAN+rVV10's value."}, {"quantity": "reaction energy with all the products on the surface, from the layer and the gas apart", "eV": {"r²SCAN+rVV10": 1.4, "HSE06-D3(BJ)": 1.65, "optB88-vdW": 1.26, "rev-vdW-DF2": 1.74, "ωB97M-V": 1.01, "r²SCAN+rVV10 in VASP": 1.38}, "agreement": "The slab's 5 methods with dispersion agree on the sign, and span 0.73 eV, or 52% of r²SCAN+rVV10's value."}, {"quantity": "reaction energy with its last product in the gas, from the layer and the gas apart", "eV": {"r²SCAN+rVV10": 1.54, "HSE06-D3(BJ)": 1.77, "optB88-vdW": 1.45, "rev-vdW-DF2": 1.86, "ωB97M-V": 1.15, "r²SCAN+rVV10 in VASP": 1.53}, "agreement": "The slab's 5 methods with dispersion agree on the sign, and span 0.71 eV, or 46% of r²SCAN+rVV10's value."}], "states": [{"state": "the reaction's top", "energy_eV": 1.61, "lengths_Å": {"Ru122–N72": 2.88, "Ru122–C133": 2.91}, "height_of_its_Ru_above_the_undisturbed_layer's_highest_heavy_atom_Å": -1.4, "bonded_neighbours_Å": {"N72": "H90 1.01, Si69 1.75, Si59 1.75", "Ru122": "C135 1.87, C137 1.90, C124 2.07, C126 2.14, C123 2.23, C125 2.28", "C133": "O134 1.13"}, "bader_charges_e": {"N72": -1.96, "Ru122": 0.84, "C133": 1.12}, "gap_eV": {"r²SCAN+rVV10": 2.76, "HSE06-D3(BJ)": 3.67}, "dipole_e_Å": -0.99}, {"state": "the products on the surface", "energy_eV": 1.4, "lengths_Å": {"Ru122–N72": 2.43, "Ru122–C133": 5.99}, "height_of_its_Ru_above_the_undisturbed_layer's_highest_heavy_atom_Å": -1.9, "bonded_neighbours_Å": {"N72": "H90 1.01, Si59 1.78, Si69 1.78, Ru122 2.43", "Ru122": "C135 1.87, C137 1.89, C124 2.07, C126 2.16, C123 2.21, C125 2.27, N72 2.43", "C133": "O134 1.13"}, "bader_charges_e": {"N72": -1.92, "Ru122": 0.85, "C133": 1.22}, "gap_eV": {"r²SCAN+rVV10": 2.75, "HSE06-D3(BJ)": 3.65}, "dipole_e_Å": -1.19}, {"state": "the surface without what leaves", "energy_eV": 1.54, "lengths_Å": {"Ru122–N72": 2.43}, "height_of_its_Ru_above_the_undisturbed_layer's_highest_heavy_atom_Å": -1.9, "bonded_neighbours_Å": {"N72": "H90 1.01, Si59 1.78, Si69 1.78, Ru122 2.43", "Ru122": "C135 1.87, C137 1.89, C124 2.07, C126 2.17, C123 2.21, C125 2.27, N72 2.43"}, "bader_charges_e": {"N72": -1.92, "Ru122": 0.85}, "gap_eV": {"r²SCAN+rVV10": 2.72, "HSE06-D3(BJ)": 3.64}, "dipole_e_Å": -1.18}]}, {"sort": "addition of the face's N–H to its tmm ligand and its Ru", "equation": "N–H* + Ru(tmm)(CO)₃ → N–Ru(CO)₃(tmm·H)*"}, {"sort": "an attack at a lone pair of the inhibitor's O", "equation": "[C₂F₃O₂]* + Ru(tmm)(CO)₃ → [C₂F₃O₂]Ru(tmm)(CO)₂* + CO", "outcome": "DFT converged a saddle. On the way in between the inhibitors, the potential found no hump that lay above both its own top of the reaction and a level 1.1 eV under the gas.", "doubts": ["Some of these results are doubtful; see the notes after them."], "values": [{"quantity": "energy of the saddle, from the layer and the gas apart", "eV": {"r²SCAN+rVV10": 1.21, "HSE06-D3(BJ)": 1.37, "optB88-vdW": 0.97, "rev-vdW-DF2": 1.38, "ωB97M-V": 1.02, "r²SCAN+rVV10 in VASP": 1.2}, "agreement": "The slab's 5 methods with dispersion agree on the sign, and span 0.41 eV, or 34% of r²SCAN+rVV10's value."}, {"quantity": "barrier, from the bound precursor to the saddle", "eV": {"r²SCAN+rVV10": 1.82, "HSE06-D3(BJ)": 1.81, "optB88-vdW": 1.71, "rev-vdW-DF2": 1.79, "ωB97M-V": 1.61, "r²SCAN+rVV10 in VASP": 1.82}, "agreement": "The slab's 5 methods with dispersion span 0.21 eV, or 12% of r²SCAN+rVV10's value."}, {"quantity": "reaction energy with all the products on the surface, from the layer and the gas apart", "eV": {"r²SCAN+rVV10": 1.02, "HSE06-D3(BJ)": 1.22, "optB88-vdW": 0.82, "rev-vdW-DF2": 1.25, "ωB97M-V": 0.8, "r²SCAN+rVV10 in VASP": 1.02}, "agreement": "The slab's 5 methods with dispersion agree on the sign, and span 0.45 eV, or 44% of r²SCAN+rVV10's value."}, {"quantity": "reaction energy with its last product in the gas, from the layer and the gas apart", "eV": {"r²SCAN+rVV10": 1.2, "HSE06-D3(BJ)": 1.37, "optB88-vdW": 1.05, "rev-vdW-DF2": 1.39, "ωB97M-V": 0.98, "r²SCAN+rVV10 in VASP": 1.2}, "agreement": "The slab's 5 methods with dispersion agree on the sign, and span 0.41 eV, or 34% of r²SCAN+rVV10's value."}], "states": [{"state": "the reaction's top", "energy_eV": 1.21, "lengths_Å": {"Ru122–O103": 2.82, "Ru122–C133": 2.95}, "height_of_its_Ru_above_the_undisturbed_layer's_highest_heavy_atom_Å": -0.3, "bonded_neighbours_Å": {"O103": "C102 1.20", "Ru122": "C137 1.87, C135 1.89, C124 2.07, C126 2.13, C125 2.27, C123 2.29", "C133": "O134 1.13"}, "bader_charges_e": {"O103": -1.19, "Ru122": 0.86, "C133": 1.17}, "gap_eV": {"r²SCAN+rVV10": 2.92, "HSE06-D3(BJ)": 3.81}, "dipole_e_Å": -0.7}, {"state": "the products on the surface", "energy_eV": 1.02, "lengths_Å": {"Ru122–O103": 2.32, "Ru122–C133": 4.0}, "height_of_its_Ru_above_the_undisturbed_layer's_highest_heavy_atom_Å": -0.6, "bonded_neighbours_Å": {"O103": "C102 1.21, Ru122 2.32", "Ru122": "C137 1.86, C135 1.88, C124 2.07, C126 2.14, C125 2.26, C123 2.27, O103 2.32", "C133": "O134 1.13"}, "bader_charges_e": {"O103": -1.21, "Ru122": 0.9, "C133": 1.21}, "gap_eV": {"r²SCAN+rVV10": 2.83, "HSE06-D3(BJ)": 3.75}, "dipole_e_Å": -0.81}, {"state": "the surface without what leaves", "energy_eV": 1.2, "lengths_Å": {"Ru122–O103": 2.34}, "height_of_its_Ru_above_the_undisturbed_layer's_highest_heavy_atom_Å": -0.7, "bonded_neighbours_Å": {"O103": "C102 1.21, Ru122 2.34", "Ru122": "C137 1.86, C135 1.88, C124 2.07, C126 2.14, C123 2.26, C125 2.27, O103 2.34"}, "bader_charges_e": {"O103": -1.2, "Ru122": 0.9}, "gap_eV": {"r²SCAN+rVV10": 2.78, "HSE06-D3(BJ)": 3.71}, "dipole_e_Å": -0.8}], "positions_Å": {"the reaction's top": "C102 7.41 7.66 15.13; O103 8.54 7.90 15.48; Ru122 9.31 9.41 17.73; C123 8.79 8.69 19.83; C124 8.37 10.00 19.47; C125 7.32 10.14 18.53; C126 9.48 10.90 19.23; H127 9.64 8.56 20.48; H128 8.05 7.90 19.84; H129 7.05 11.13 18.18; H130 6.53 9.40 18.51; H131 9.26 11.91 18.88; H132 10.37 10.81 19.84; C133 9.55 6.48 18.01; O134 10.18 5.88 18.73; C135 11.17 9.05 17.68; O136 12.31 8.98 17.75; C137 9.33 10.63 16.31; O138 9.30 11.52 15.58"}, "notes_on_the_results": {"doubts": ["Its saddle wasn't followed down to the reactants and the products."]}}], "not_searched": ["The clean face's reaction Ru(tmm)(CO)₃ → RuC₇H₆O₃(NH₂)*, with what it took from the face in brackets wasn't searched here."], "rates": {"celsius": [150, 250, 350], "gas_pressure_Pa": 10, "log10_collisions_with_a_site_per_second": [4.2, 4.2, 4.1], "the_whole_molecule": {"vibrations": "estimated", "entropy_of_adsorption_J_per_mol_K_at_250_C_and_1_bar": -184, "desorption": {"log10_prefactor_per_second_at_250_C": 17.6, "arrhenius_activation_energy_eV_at_250_C": {"r²SCAN+rVV10": 0.49, "optB88-vdW": 0.63, "ωB97M-V": 0.48}, "log10_rate_constant_per_second": {"r²SCAN+rVV10": [11.6, 12.8, "at once"], "rev-vdW-DF2": ["at once", "at once", "at once"], "optB88-vdW": [10.1, 11.5, 12.5], "HSE06-D3(BJ)": ["at once", "at once", "at once"], "ωB97M-V": [11.8, 12.9, "at once"]}}, "log10_share_of_sites_taken_if_it_did_not_react": {"r²SCAN+rVV10": [-7.4, -8.6, -9.4], "rev-vdW-DF2": [-9.7, -10.5, -11.0], "optB88-vdW": [-5.8, -7.3, -8.3], "HSE06-D3(BJ)": [-9.4, -10.3, -10.8], "ωB97M-V": [-7.6, -8.8, -9.5], "spread": [3.9, 3.2, 2.7]}}, "reactions": [{"equation": "Ru(tmm)(CO)₃ → Ru(tmm)(CO)₂* + CO", "vibrations": "estimated", "over_its_transition_state_from_the_bound_molecule": {"log10_prefactor_per_second_at_250_C": 12.3, "log10_rate_constant_per_second": {"r²SCAN+rVV10": [-13.9, -8.9, -5.5], "rev-vdW-DF2": [-16.0, -10.6, -6.9], "optB88-vdW": [-13.6, -8.7, -5.3], "HSE06-D3(BJ)": [-16.2, -10.8, -7.1], "ωB97M-V": [-10.8, -6.4, -3.4], "spread": [5.4, 4.4, 3.7]}}, "log10_rate_per_site_per_second_if_it_were_the_only_reaction": {"r²SCAN+rVV10": [-21.3, -17.5, -14.9], "rev-vdW-DF2": [-25.7, -21.1, -17.9], "optB88-vdW": [-19.4, -16.0, -13.6], "HSE06-D3(BJ)": [-25.7, -21.0, -17.9], "ωB97M-V": [-18.4, -15.2, -12.9], "spread": [7.3, 5.9, 5.0]}}, {"equation": "N–H* + Ru(tmm)(CO)₃ → N–Ru(CO)₃(tmm·H)*"}, {"equation": "[C₂F₃O₂]* + Ru(tmm)(CO)₃ → [C₂F₃O₂]Ru(tmm)(CO)₂* + CO, where the inhibitor's group is in square brackets", "vibrations": "estimated", "over_its_transition_state_from_the_bound_molecule": {"log10_prefactor_per_second_at_250_C": 13.4, "arrhenius_activation_energy_eV_at_250_C": {"r²SCAN+rVV10": 1.79, "rev-vdW-DF2": 1.76, "optB88-vdW": 1.68, "HSE06-D3(BJ)": 1.78, "ωB97M-V": 1.58}, "log10_rate_constant_per_second": {"r²SCAN+rVV10": [-7.9, -3.9, -1.1], "rev-vdW-DF2": [-7.6, -3.6, -0.9], "optB88-vdW": [-6.7, -2.8, -0.2], "HSE06-D3(BJ)": [-7.8, -3.8, -1.0], "ωB97M-V": [-5.5, -1.9, 0.5], "spread": [2.4, 2.0, 1.6]}}, "log10_reverse_rate_constant_per_second": {"r²SCAN+rVV10": [10.8, 11.2, 11.4], "rev-vdW-DF2": [11.5, 11.7, 11.9], "optB88-vdW": [11.3, 11.6, 11.8], "HSE06-D3(BJ)": [11.3, 11.6, 11.8], "ωB97M-V": [10.4, 10.8, 11.1], "spread": [1.1, 0.9, 0.8]}, "desorption_of_its_by_product": "at once", "log10_chance_that_a_colliding_molecule_reacts_before_it_leaves": {"r²SCAN+rVV10": [-19.6, -16.7, -14.7], "rev-vdW-DF2": [-21.6, -18.3, -16.0], "optB88-vdW": [-16.7, -14.4, -12.7], "HSE06-D3(BJ)": [-21.5, -18.2, -15.9], "ωB97M-V": [-17.3, -14.8, -13.1], "spread": [4.9, 3.9, 3.3]}, "log10_rate_per_site_per_second_if_it_were_the_only_reaction": {"r²SCAN+rVV10": [-15.4, -12.5, -10.5], "rev-vdW-DF2": [-17.4, -14.1, -11.9], "optB88-vdW": [-12.5, -10.2, -8.6], "HSE06-D3(BJ)": [-17.3, -14.0, -11.8], "ωB97M-V": [-13.1, -10.7, -9.0], "spread": [4.9, 3.9, 3.3]}}]}}, "on_the_layer_with_one_molecule_missing": {"the_layer_alone": {"room_above_the_roomiest_site_Å": 3.7, "gap_eV": {"r²SCAN+rVV10": 3.48, "HSE06-D3(BJ)": 4.63}, "band_edges_from_the_vacuum_eV": {"r²SCAN+rVV10": {"highest_filled": -6.25, "lowest_empty": -2.77}, "HSE06-D3(BJ)": {"highest_filled": -6.91, "lowest_empty": -2.28}}, "dipole_e_Å": -0.6}, "binding": {"value": {"quantity": "adsorption energy of the whole precursor, which is negative where it binds", "eV": {"r²SCAN+rVV10": -0.77, "HSE06-D3(BJ)": -0.66, "optB88-vdW": -0.92, "rev-vdW-DF2": -0.6, "ωB97M-V": -0.78, "r²SCAN+rVV10 in VASP": -0.78}, "agreement": "The slab's 5 methods with dispersion agree on the sign, and span 0.32 eV, or 42% of r²SCAN+rVV10's value."}, "held_by": "no bond or hydrogen bond, going by distances", "shortest_distances_Å": {"its O to the face's Si": 3.26}, "height_of_its_Ru_above_the_undisturbed_layer's_highest_heavy_atom_Å": -0.4, "bader_charge_of_the_bound_molecule_e": 0.01}, "reactions": [{"sort": "loss of its CO to the gas", "equation": "Ru(tmm)(CO)₃ → Ru(tmm)(CO)₂* + CO", "outcome": "DFT converged a saddle. On the way in between the inhibitors, the potential found no hump that lay above both its own top of the reaction and a level 1.1 eV under the gas.", "doubts": ["Some of these results are doubtful; see the notes after them."], "values": [{"quantity": "energy of the saddle, from the layer and the gas apart", "eV": {"r²SCAN+rVV10": 1.11, "HSE06-D3(BJ)": 1.27, "optB88-vdW": 0.88, "rev-vdW-DF2": 1.31, "ωB97M-V": 0.91, "r²SCAN+rVV10 in VASP": 1.1}, "agreement": "The slab's 5 methods with dispersion agree on the sign, and span 0.43 eV, or 39% of r²SCAN+rVV10's value."}, {"quantity": "barrier, from the bound precursor to the saddle", "eV": {"r²SCAN+rVV10": 1.89, "HSE06-D3(BJ)": 1.93, "optB88-vdW": 1.8, "rev-vdW-DF2": 1.91, "ωB97M-V": 1.69, "r²SCAN+rVV10 in VASP": 1.88}, "agreement": "The slab's 5 methods with dispersion span 0.24 eV, or 13% of r²SCAN+rVV10's value."}, {"quantity": "that top less the same reaction's on the clean face, each from its own reactants apart, in its own cell and at its own best site, which needn't be the same one", "eV": {"r²SCAN+rVV10": 0.19, "HSE06-D3(BJ)": 0.43, "optB88-vdW": 0.17, "rev-vdW-DF2": 0.33, "ωB97M-V": 0.06}, "agreement": "The slab's 5 methods with dispersion agree on the sign, and span 0.37 eV, or 195% of r²SCAN+rVV10's value."}, {"quantity": "reaction energy with all the products on the surface, from the layer and the gas apart", "eV": {"r²SCAN+rVV10": 0.63, "HSE06-D3(BJ)": 0.62, "optB88-vdW": 0.38, "rev-vdW-DF2": 0.79, "ωB97M-V": 0.26, "r²SCAN+rVV10 in VASP": 0.62}, "agreement": "The slab's 5 methods with dispersion agree on the sign, and span 0.53 eV, or 84% of r²SCAN+rVV10's value."}, {"quantity": "reaction energy with its last product in the gas, from the layer and the gas apart", "eV": {"r²SCAN+rVV10": 0.78, "HSE06-D3(BJ)": 0.77, "optB88-vdW": 0.59, "rev-vdW-DF2": 0.92, "ωB97M-V": 0.41, "r²SCAN+rVV10 in VASP": 0.77}, "agreement": "The slab's 5 methods with dispersion agree on the sign, and span 0.51 eV, or 65% of r²SCAN+rVV10's value."}], "states": [{"state": "the reaction's top", "energy_eV": 1.11, "lengths_Å": {"Ru118–N94": 2.94, "Ru118–C131": 2.73}, "height_of_its_Ru_above_the_undisturbed_layer's_highest_heavy_atom_Å": -1.3, "bonded_neighbours_Å": {"N94": "H95 1.01, H96 1.01, Si62 1.71", "Ru118": "C133 1.88, C129 1.89, C120 2.07, C121 2.14, C122 2.27, C119 2.30", "C131": "O132 1.14"}, "bader_charges_e": {"N94": -1.6, "Ru118": 0.84, "C131": 1.11}, "gap_eV": {"r²SCAN+rVV10": 2.77, "HSE06-D3(BJ)": 3.65}, "dipole_e_Å": -0.67}, {"state": "the products on the surface", "energy_eV": 0.63, "lengths_Å": {"Ru118–N94": 2.36, "Ru118–C131": 5.29}, "height_of_its_Ru_above_the_undisturbed_layer's_highest_heavy_atom_Å": -1.7, "bonded_neighbours_Å": {"N94": "H95 1.01, H96 1.02, Si62 1.75, Ru118 2.36", "Ru118": "C133 1.87, C129 1.89, C120 2.07, C121 2.16, C119 2.25, C122 2.26, N94 2.36", "C131": "O132 1.13"}, "bader_charges_e": {"N94": -1.56, "Ru118": 0.86, "C131": 1.2}, "gap_eV": {"r²SCAN+rVV10": 2.86, "HSE06-D3(BJ)": 3.89}, "dipole_e_Å": -0.89}, {"state": "the surface without what leaves", "energy_eV": 0.78, "lengths_Å": {"Ru118–N94": 2.36}, "height_of_its_Ru_above_the_undisturbed_layer's_highest_heavy_atom_Å": -1.7, "bonded_neighbours_Å": {"N94": "H95 1.01, H96 1.02, Si62 1.75, Ru118 2.36", "Ru118": "C133 1.88, C129 1.88, C120 2.07, C121 2.16, C119 2.24, C122 2.27, N94 2.36"}, "bader_charges_e": {"N94": -1.56, "Ru118": 0.86}, "gap_eV": {"r²SCAN+rVV10": 2.87, "HSE06-D3(BJ)": 3.9}, "dipole_e_Å": -0.92}], "notes_on_the_results": {"doubts": ["Its saddle wasn't followed down to the reactants and the products."]}}, {"sort": "addition of the face's N–H to its tmm ligand and its Ru", "equation": "N–H* + Ru(tmm)(CO)₃ → N–Ru(CO)₃(tmm·H)*"}, {"sort": "an attack at a lone pair of the inhibitor's O", "equation": "[C₂F₃O₂]* + Ru(tmm)(CO)₃ → [C₂F₃O₂]Ru(tmm)(CO)₂* + CO"}], "not_searched": ["The clean face's reaction Ru(tmm)(CO)₃ → RuC₇H₆O₃(NH₂)*, with what it took from the face in brackets wasn't searched here."], "rates": {"celsius": [150, 250, 350], "gas_pressure_Pa": 10, "log10_collisions_with_a_site_per_second": [4.2, 4.2, 4.1], "the_whole_molecule": {"vibrations": "estimated", "entropy_of_adsorption_J_per_mol_K_at_250_C_and_1_bar": -184, "desorption": {"log10_prefactor_per_second_at_250_C": 17.6, "arrhenius_activation_energy_eV_at_250_C": {"r²SCAN+rVV10": 0.66, "rev-vdW-DF2": 0.49, "optB88-vdW": 0.81, "HSE06-D3(BJ)": 0.55, "ωB97M-V": 0.67}, "log10_rate_constant_per_second": {"r²SCAN+rVV10": [9.7, 11.2, 12.2], "rev-vdW-DF2": [11.7, 12.8, "at once"], "optB88-vdW": [7.9, 9.8, 11.0], "HSE06-D3(BJ)": [11.0, 12.2, 13.1], "ωB97M-V": [9.5, 11.1, 12.1], "spread": [3.8, 3.0, null]}}, "log10_share_of_sites_taken_if_it_did_not_react": {"r²SCAN+rVV10": [-5.4, -7.0, -8.1], "rev-vdW-DF2": [-7.5, -8.7, -9.4], "optB88-vdW": [-3.7, -5.6, -6.9], "HSE06-D3(BJ)": [-6.7, -8.1, -8.9], "ωB97M-V": [-5.3, -6.9, -8.0], "spread": [3.8, 3.1, 2.5]}}, "reactions": [{"equation": "Ru(tmm)(CO)₃ → Ru(tmm)(CO)₂* + CO", "vibrations": "estimated", "over_its_transition_state_from_the_bound_molecule": {"log10_prefactor_per_second_at_250_C": 12.5, "log10_rate_constant_per_second": {"r²SCAN+rVV10": [-9.6, -5.4, -2.5], "rev-vdW-DF2": [-10.0, -5.7, -2.7], "optB88-vdW": [-8.6, -4.6, -1.8], "HSE06-D3(BJ)": [-10.2, -5.8, -2.9], "ωB97M-V": [-7.3, -3.5, -1.0], "spread": [2.9, 2.3, 1.9]}}, "log10_rate_per_site_per_second_if_it_were_the_only_reaction": {"r²SCAN+rVV10": [-15.1, -12.4, -10.6], "rev-vdW-DF2": [-17.4, -14.3, -12.2], "optB88-vdW": [-12.3, -10.2, -8.7], "HSE06-D3(BJ)": [-16.9, -13.9, -11.8], "ωB97M-V": [-12.6, -10.5, -8.9], "spread": [5.1, 4.1, 3.5]}}, {"equation": "N–H* + Ru(tmm)(CO)₃ → N–Ru(CO)₃(tmm·H)*"}, {"equation": "[C₂F₃O₂]* + Ru(tmm)(CO)₃ → [C₂F₃O₂]Ru(tmm)(CO)₂* + CO, where the inhibitor's group is in square brackets", "vibrations": "estimated", "over_its_transition_state_from_the_bound_molecule": {"log10_prefactor_per_second_at_250_C": 13.1, "arrhenius_activation_energy_eV_at_250_C": {"r²SCAN+rVV10": 1.88, "rev-vdW-DF2": 1.83, "optB88-vdW": 1.78, "HSE06-D3(BJ)": 1.84, "ωB97M-V": 1.71}, "log10_rate_constant_per_second": {"r²SCAN+rVV10": [-9.3, -5.0, -2.1], "rev-vdW-DF2": [-8.7, -4.6, -1.7], "optB88-vdW": [-8.1, -4.1, -1.3], "HSE06-D3(BJ)": [-8.8, -4.6, -1.8], "ωB97M-V": [-7.3, -3.4, -0.7], "spread": [2.0, 1.6, 1.4]}}, "log10_reverse_rate_constant_per_second": {"r²SCAN+rVV10": [10.2, 10.6, 10.8], "rev-vdW-DF2": [10.1, 10.5, 10.8], "optB88-vdW": [10.4, 10.7, 10.9], "HSE06-D3(BJ)": [10.1, 10.4, 10.7], "ωB97M-V": [9.6, 10.1, 10.4], "spread": [0.8, 0.6, 0.5]}, "desorption_of_its_by_product": "at once", "log10_chance_that_a_colliding_molecule_reacts_before_it_leaves": {"r²SCAN+rVV10": [-18.9, -16.2, -14.3], "rev-vdW-DF2": [-20.4, -17.4, -15.3], "optB88-vdW": [-16.1, -13.9, -12.3], "HSE06-D3(BJ)": [-19.8, -16.9, -14.9], "ωB97M-V": [-16.8, -14.5, -12.8], "spread": [4.3, 3.5, 3.0]}, "log10_rate_per_site_per_second_if_it_were_the_only_reaction": {"r²SCAN+rVV10": [-14.7, -12.0, -10.2], "rev-vdW-DF2": [-16.2, -13.2, -11.2], "optB88-vdW": [-11.8, -9.7, -8.2], "HSE06-D3(BJ)": [-15.6, -12.7, -10.7], "ωB97M-V": [-12.6, -10.3, -8.7], "spread": [4.4, 3.5, 3.0]}}]}}, "run_times": ["annealing of the layer with the learned potential PET-MAD and D3(BJ), 2 runs (117 to 121 atoms): 487 to 750 s each on 16 vCPUs (AMD EPYC).", "search for the precursor's poses on the layer with the learned potential PET-MAD and D3(BJ), 2 runs (134 to 138 atoms): 728 to 844 s each on 16 vCPUs (AMD EPYC, Intel Xeon).", "search for the precursor's reaction in the layer with the learned potential PET-MAD and D3(BJ), 6 runs (134 to 138 atoms): 2,468 to 2,796 s each on 16 vCPUs (AMD EPYC, Intel Xeon).", "r²SCAN+rVV10 relaxation of a molecule in our DFT code, with the learned potential PET-MAD choosing the steps, 2 runs (2 to 17 atoms): 12 to 77 s each on 8 vCPUs (AMD EPYC).", "r²SCAN+rVV10 single point of a molecule in our DFT code, with a search for lower electronic states, 2 runs (2 to 17 atoms): 19 to 88 s each on 8 vCPUs (AMD EPYC).", "r²SCAN+rVV10 relaxation in our DFT code, with the learned potential PET-MAD choosing the steps, 25 runs (117 to 138 atoms): 19 to 520 s each on 16 vCPUs (AMD EPYC, Intel Xeon).", "anneals by molecular dynamics, and relaxations with a learned potential, and not DFT, 10 runs (134 to 138 atoms): 48 to 203 s each on one shared H100.", "r²SCAN+rVV10 single point in our DFT code, with a search for lower electronic states, 20 runs (117 to 138 atoms): 49 to 580 s each on 16 vCPUs (AMD EPYC, Intel Xeon).", "r²SCAN+rVV10 search for a saddle in our DFT code, with the learned potential PET-MAD choosing the steps, 11 runs (134 to 138 atoms): 149 to 952 s each on 16 vCPUs (AMD EPYC, Intel Xeon).", "rev-vdW-DF2 single point in our DFT code, with a search for lower electronic states, 2 runs (117 to 121 atoms): 34 to 425 s each on 16 vCPUs (AMD EPYC, Intel Xeon).", "optB88-vdW single point in our DFT code, with a search for lower electronic states, 2 runs (117 to 121 atoms): 59 to 445 s each on 16 vCPUs (AMD EPYC, Intel Xeon).", "HSE06-D3(BJ) single point in our DFT code, with a search for lower electronic states, 2 runs (117 to 121 atoms): 164 to 515 s each on 16 vCPUs (Intel Xeon).", "ωB97M-V single point in our DFT code, with a search for lower electronic states, 2 runs (117 to 121 atoms): 484 to 612 s each on 16 vCPUs (AMD EPYC).", "rev-vdW-DF2 single point of a molecule in our DFT code, with a search for lower electronic states, 2 runs (2 to 17 atoms): 11 to 53 s each on 8 vCPUs (AMD EPYC, Intel Xeon).", "optB88-vdW single point of a molecule in our DFT code, with a search for lower electronic states, 2 runs (2 to 17 atoms): 10 to 62 s each on 8 vCPUs (AMD EPYC, Intel Xeon).", "HSE06-D3(BJ) single point of a molecule in our DFT code, with a search for lower electronic states (17 atoms): 12 s on one H100.", "ωB97M-V single point of a molecule in our DFT code, with a search for lower electronic states (17 atoms): 21 s on one H100.", "HSE06-D3(BJ) single point of a molecule in our DFT code, with a search for lower electronic states (2 atoms): 19 s on 8 vCPUs (Intel Xeon).", "ωB97M-V single point of a molecule in our DFT code, with a search for lower electronic states (2 atoms): 28 s on 8 vCPUs (AMD EPYC).", "rev-vdW-DF2 single points on 9 structures in our DFT code, with a search for lower electronic states, 2 runs (134 to 138 atoms): 419 to 491 s each on 16 vCPUs (AMD EPYC, Intel Xeon).", "optB88-vdW single points on 9 structures in our DFT code, with a search for lower electronic states, 2 runs (134 to 138 atoms): 367 to 375 s each on 16 vCPUs (AMD EPYC).", "HSE06-D3(BJ) single points on 9 structures in our DFT code, with a search for lower electronic states, 2 runs (134 to 138 atoms): 4,344 to 4,487 s each on 16 vCPUs (Intel Xeon).", "ωB97M-V single points on 9 structures in our DFT code, with a search for lower electronic states, 2 runs (134 to 138 atoms): 5,589 to 9,374 s each on 16 vCPUs (AMD EPYC, Intel Xeon)."]}